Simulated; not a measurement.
{"formula": "Cs2LiMnO4", "space_group": "Cmc2_1", "property": "altermagnetism and spin splitting", "method": {"name": "r²SCAN+U (U = 1.7 eV on Mn)", "program": "dft", "known_error": "Its classing of a given order agreed with a second analysis for all 137 antiferromagnets in our tests, and r²SCAN overstated the largest splitting by 40% in the one metal that we set against photoemission (Yang et al., arXiv:2405.12575)."}, "notes": ["These values belong to the calculated collinear order, which may well not be the real one, and another order would have others.", "In the calculated order, spins are opposed in all of the Mn–Mn pairs at 5.22 Å and in none at 5.98 Å. The real crystal's pattern can be another.", "A mean splitting is over a k-mesh with points where symmetry allows no splitting, which in our tests made it typically 5% too low, and can hide most of a small one.", "The remaining notes are on the crystal's structure and ground state.", "In our tests on oxides, the gap in r²SCAN with a U missed measured ones by 0.5 eV on average, and was about as often too wide as too narrow.", "r²SCAN+U can choose the wrong magnetic order, or give one to a crystal that really has none."], "caution": "Some of these results are doubtful; see the notes after them.", "values": {"is_altermagnet": true, "largest_spin_moment_within_a_sphere_μB": 1.54, "wave_type": "d", "mean_splitting_in_the_top_1_eV_of_filled_states_eV": 0.001, "mean_splitting_in_the_bottom_1_eV_of_empty_states_eV": 0.003, "largest_splitting_in_those_filled_states_eV": 0.013, "is_clearly_below_other_sorts_of_order": false, "best_other_order_less_best_altermagnet_meV_per_magnetic_atom": 0.0}, "structure": {"cell": {"a": 5.985, "b": 12.121, "c": 8.179}, "sites": [["Cs", "4a", 0, 0.0707, 0], ["Cs", "4a", 0, 0.3934, 0.1406], ["Li", "4a", 0, 0.2079, 0.4192], ["Mn", "4a", 0, 0.3017, 0.7005], ["O", "4a", 0, 0.1647, 0.6525], ["O", "4a", 0, 0.3611, 0.5121], ["O", "8b", 0.2339, 0.3366, 0.8036]], "relaxed_in": "r²SCAN+U (U = 1.7 eV on Mn)", "starting_structure": "a calculated one from the Materials Project"}, "ground_state": {"method": "r²SCAN+U", "program": "dft", "energy_above_hull_meV_per_atom": 0, "magnetic_order": "antiferromagnetic", "kind_of_order_is_decided_in_this_method": false}, "notes_on_the_results": {"notes": ["It is an altermagnet, of d-wave type. No translation or inversion takes one spin's atoms to the other's, but a twofold screw rotation does. So the two spins' bands are split, with a sign that changes across two surfaces through Γ. Of the orders that were searched, the best that isn't an altermagnet lies within 0.5 meV per Mn of it, which is too close to rank. That compares the best order of each sort on the structure and k-points of the search's rougher runs, and so leaves out what each gains by relaxing. An order that alternates from cell to cell is no altermagnet. For each of the 5 distinct ways to double the cell, the one that is most like this order was also run, with no atom moved from this order's own relaxed structure. The lowest of those, which alternates across the (010) planes, lies within 0.5 meV per Mn of it, which is too close to rank. The energy that is given for the best other order counts the lowest of the doubled cells too.", "The splittings leave out spin–orbit coupling, and are between each band and the same band of the other spin at its k-point. The largest splitting found in the top 1 eV of the filled states is 0.013 eV, between −0.19 and −0.18 eV from the valence top, at a point near k = (0.33, 0.5, 0.25). Bands are paired in order of energy, which understates a splitting where they cross. Here k is in the reciprocal axes of the conventional cell.", "The remaining notes are on the crystal's structure and ground state.", "The magnetic order is undecided, since the lowest states are too close to rank with confidence.", "The gap depends on the order: in r²SCAN+U and on the same k-points, another state, with a net moment of 2.0 μB per formula unit, has a gap that is 0.06 eV narrower."]}, "run_times": {"this_property": ["r²SCAN+U single point, 6 runs (spin-polarised): from 22 s (16 atoms, 96 k-points) to 40 s (32 atoms, 48 k-points) on 16 vCPUs (AMD EPYC), summing to 3.0 min."]}}